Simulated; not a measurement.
{"formula": "Ca2MgCu2", "space_group": "C2/c", "property": "relaxed structure and formation energy", "method": {"name": "r²SCAN", "program": "dft", "known_error": "On alloys and other crystals with few anions or none in our tests, it missed measured formation enthalpies by 0.05 eV per atom and volumes by 1.5% on average. Its competing phases and elements may have used any of our builds. Put on one zero, their energies agreed within 0.13 meV per atom in nine of ten, but about one magnetic run in fifty ended in another state."}, "notes": ["A learned potential took the relaxation's first steps, and DFT finished it. No distortion of lower symmetry was looked for, except any that an order of spins or orbitals brings, so the crystal may be unstable against one.", "The hull is built from a list of measured and predicted phases of these elements, in the same method. Most of those were relaxed by a learned potential and then loosely by DFT, which in a few left the potential's cell as it was.", "In our tests the cohesive energies of 22 transition metals missed by 0.4 eV per atom on average, and a compound carries its elements' errors in proportion.", "The states at the Fermi level are averaged over about 0.1 eV.", "The formation energy is relative to fcc Ca, hcp Mg and fcc Cu.", "Our list of phases has no other structure of this formula, so none was compared."], "structure": {"cell": {"a": 10.325, "b": 5.813, "c": 7.915, "beta": 103.52}, "sites": [["Ca", "8f", 0.1479, 0.1408, 0.1463], ["Mg", "4e", 0, 0.6228, 0.25], ["Cu", "8f", 0.1473, 0.3494, 0.5033]], "relaxed_in": "r²SCAN", "before_relaxation": {"source": "a calculated one from the Alexandria database", "space_group": "C2/c", "cell": {"a": 10.312, "b": 5.844, "c": 7.986, "beta": 103.87}, "sites": [["Ca", "8f", 0.1477, 0.1413, 0.1465], ["Mg", "4e", 0, 0.6307, 0.25], ["Cu", "8f", 0.1446, 0.3505, 0.5017]]}}, "values": {"formation_energy_eV_per_atom": -0.099, "energy_above_hull_meV_per_atom": 17, "cohesive_energy_eV_per_atom": 2.83, "band_gap_eV": 0.0, "states_at_fermi_level_per_eV_per_atom": 0.53, "unenhanced_sommerfeld_coefficient_mJ_per_K2_per_mol_of_atoms": 1.25, "density_g_per_cm3": 3.33, "volume_Å3_per_atom": 23.09, "magnetic_order": "none", "dimensions_of_bonding": 3, "is_polar": false, "nearest_neighbours_Å": {"Cu–Cu": 2.43, "Mg–Cu": 2.73, "Ca–Cu": 3.07}, "neighbours": {"Ca": "6 Cu at 3.07 to 3.24 Å, 4 Mg at 3.38 to 3.56 Å and 5 Ca at 3.70 to 3.79 Å", "Mg": "4 Cu (2 at 2.73 and 2 at 2.75 Å) and 8 Ca at 3.38 to 3.56 Å", "Cu": "1 Cu at 2.43 Å, 2 Mg at 2.73 and 2.75 Å and 6 Ca at 3.07 to 3.24 Å"}, "lowest_mixture_of_other_formulas": [{"formula": "CaCu", "space_group": "P2_1/m", "share_of_atoms": 0.55, "formation_energy_eV_per_atom": -0.108, "structure_is_from": "the Materials Project"}, {"formula": "CaMg2", "space_group": "P6_3/mmc", "share_of_atoms": 0.3, "formation_energy_eV_per_atom": -0.131, "structure_is_from": "the Materials Project"}, {"formula": "CaCu5", "space_group": "P6/mmm", "share_of_atoms": 0.15, "formation_energy_eV_per_atom": -0.115, "structure_is_from": "the Materials Project"}], "energy_above_that_mixture_meV_per_atom": 17}, "notes_on_the_results": {"notes": ["The relaxed crystal is itself among the listed phases, one from Alexandria.", "No lower state came from starting with parallel or opposed spins."]}, "run_times": {"relaxation_and_ground_state": ["The learned potential PET-MAD, first guess at the structure, which DFT may not use (10 atoms): 17 s on 4 vCPUs (AMD EPYC).", "r²SCAN single point, 2 runs (10 atoms): 17 s (144 k-points, light settings) and 20 s (48 k-points, spin-polarised) on 4 vCPUs.", "r²SCAN single point, 9 runs: from 7 s (10 atoms, 144 k-points, spin-polarised, light settings) to 33 s (20 atoms, 72 k-points, spin-polarised, light settings) on 16 vCPUs (AMD EPYC), summing to 2.2 min.", "r²SCAN relaxation (10 atoms, 192 k-points, 5 steps): 14 s on 16 vCPUs (AMD EPYC).", "r²SCAN single point with band energies (10 atoms, 200 k-points, bands at 297 k-points): 21 s on 16 vCPUs (AMD EPYC).", "Together these used 49 vCPU-minutes."]}}